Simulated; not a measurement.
{"formula": "RuAsP", "space_group": "Pmn2_1", "property": "infrared spectrum", "method": {"name": "r²SCAN, from the harmonic vibrations at Γ and the Born charges", "program": "dft", "known_error": "In our tests of r²SCAN on 200 measured infrared and Raman lines of 41 crystals, half of the frequencies were within 1.6% and nine in ten within 7%, soft ones worst, but no intensity was compared with a measurement."}, "notes": ["By symmetry, the optical modes are 3A2, seen in Raman spectra alone; and 5A1 + 2B1 + 5B2, seen in both Raman and infrared spectra.", "Only a few kinds of bond are examined in naming a mode's motion, so it may also stretch others.", "The lines are at their harmonic, transverse frequencies. Stability away from Γ wasn't calculated. Intensities are areas, averaged over directions and for a mole of the formula as it's written. A relative one has the largest as 100, and is null where symmetry forbids the line. Brackets give the direction of the field that is absorbed. Only the main shares of the kinetic energy are given."], "caution": "The crystal's structure or ground state is in some doubt; see the notes after the results.", "structure": {"cell": {"a": 2.946, "b": 6.063, "c": 5.273}, "sites": [["Ru", "2a", 0, 0.236, 0], ["As", "2a", 0, 0.6229, 0.1542], ["P", "2a", 0, 0.8838, 0.8204]], "relaxed_in": "r²SCAN", "starting_structure": "a calculated one from the Open Quantum Materials Database"}, "values": {"infrared_active_lines": 12, "strongest_line_cm-1": 276, "its_intensity_km_per_mol": 699, "total_intensity_km_per_mol": 2289, "highest_polar_longitudinal_frequency_cm-1": 464, "lines": [{"frequency_cm-1": 141, "symmetry": "A2", "relative_intensity": null, "raman_active": true, "kinetic_energy": "As 97%"}, {"frequency_cm-1": 171, "symmetry": "B1 (∥ a)", "relative_intensity": 32, "raman_active": true, "kinetic_energy": "As 64%, Ru 27%"}, {"frequency_cm-1": 180, "symmetry": "B2 (∥ b)", "relative_intensity": 4, "raman_active": true, "kinetic_energy": "As 54%, Ru 34%"}, {"frequency_cm-1": 190, "symmetry": "A2", "relative_intensity": null, "raman_active": true, "kinetic_energy": "Ru 97%"}, {"frequency_cm-1": 201, "symmetry": "A1 (∥ c)", "relative_intensity": 7, "raman_active": true, "kinetic_energy": "As 60%, Ru 34%"}, {"frequency_cm-1": 227, "symmetry": "A1 (∥ c)", "relative_intensity": 2, "raman_active": true, "kinetic_energy": "Ru 73%, As 25%"}, {"frequency_cm-1": 228, "symmetry": "B2 (∥ b)", "relative_intensity": 14, "raman_active": true, "kinetic_energy": "Ru 64%, As 34%"}, {"frequency_cm-1": 259, "symmetry": "A2", "relative_intensity": null, "raman_active": true, "kinetic_energy": "P 97%", "motion": "stretches Ru–P"}, {"frequency_cm-1": 259, "symmetry": "A1 (∥ c)", "relative_intensity": 44, "raman_active": true, "kinetic_energy": "As 66%, Ru 34%"}, {"frequency_cm-1": 276, "symmetry": "B1 (∥ a)", "relative_intensity": 100, "raman_active": true, "kinetic_energy": "P 75%, Ru 25%", "motion": "stretches Ru–P"}, {"frequency_cm-1": 285, "symmetry": "B2 (∥ b)", "relative_intensity": 27, "raman_active": true, "kinetic_energy": "As 54%, Ru 46%"}, {"frequency_cm-1": 368, "symmetry": "A1 (∥ c)", "relative_intensity": 6, "raman_active": true, "kinetic_energy": "P 89%", "motion": "stretches As–P"}, {"frequency_cm-1": 393, "symmetry": "A1 (∥ c)", "relative_intensity": 52, "raman_active": true, "kinetic_energy": "P 88%", "motion": "stretches Ru–P"}, {"frequency_cm-1": 400, "symmetry": "B2 (∥ b)", "relative_intensity": 16, "raman_active": true, "kinetic_energy": "P 83%, As 15%", "motion": "stretches As–P"}, {"frequency_cm-1": 453, "symmetry": "B2 (∥ b)", "relative_intensity": 24, "raman_active": true, "kinetic_energy": "P 88%", "motion": "stretches Ru–P"}]}, "ground_state": {"method": "r²SCAN", "program": "dft", "energy_above_hull_meV_per_atom": 6, "magnetic_order": "none"}, "notes_on_the_results": {"notes": ["The Born charges, as means over directions and each element's atoms, are −5.91 for Ru, 2.77 for As and 3.15 for P. A line's dipole needn't follow from the mean Born charges, since their principal values run from −6.70 to −4.63 for Ru and from 2.03 to 3.44 for As.", "The remaining notes are on the crystal's structure and ground state.", "In r²SCAN, a gap as narrow as this crystal's is often half the real one, or less."]}, "run_times": {"this_property": ["r²SCAN DFPT Γ-point phonons, permittivity and Born charges with their ground state (6 atoms, 240 k-points, further k-points of its own for the field's response): 24 s on 16 vCPUs (AMD EPYC)."]}}